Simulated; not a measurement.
{"film": "amorphous InGaZnO₄", "defect": "one added H", "method": "Plane-wave PAW DFT in VASP 6.6.1, with the potentials In_d, Ga_d_GW, Zn, O and H, at 450 eV, in a periodic amorphous cell of about 72 metal atoms, made self-consistent at the one k-point (¼, ¼, ¼). Each run begins with a rough one in PBEsol, which in a charged cell gives a BRMIX warning, as it starts from neutral atoms. Every run is a single point at a structure that r²SCAN relaxed in our DFT code, in a cell that a learned potential had quenched. A defect's structure is a minimum from a search about one site. It needn't be the lowest there, nor its charge the stable one. The cell has one defect for about 100 O, and a uniform background cancels any charge. Its O are matched to the perfect film's by the least movement, which also names any vacant site, and a distance from the defect is from the nearest of that site and its H. r²SCAN and LAK are meta-GGAs, and HSE06 is a screened hybrid. A shift is a core electron's binding energy, as XPS sees it, less its element's mean in the perfect cell. An initial-state shift has no hole, and is that of the depth of r²SCAN's 1s level, for the metals too. A shift with the hole comes from the cost in total energy of taking an electron from one atom's O 1s, In 3d, Ga 2p or Zn 2p shell and out of the cell, while the valence electrons relax, without spin, and the atoms and the other core electrons are held. That cost less the 1s level's depth is set against its mean over eight O, or two atoms of that metal, drawn at random from the perfect cell, and the difference is added to the initial-state shift. A defect's cell is aligned with the perfect one on the levels of the half of the atoms that lie furthest from the defect. The atoms described are any hydroxyl's O, the nearest metal to any H on metal and, where electrons are trapped, the nearby metal or pair of metals whose spheres gain most s electrons in r²SCAN. Beside an H, those must also match the metals that hold the electrons in our DFT code. If that leaves no O or no metal, the most changed one is added, which is that within 4 Å whose 1s level the defect moves most, up or down. In, Ga and Zn count as bonded to O within 2.65, 2.35 and 2.5 Å, and to H within 2.45, 2.2 and 2.25, and H to O within 1.3.", "film's_making": "The film is modelled by 8 cubic, periodic and stoichiometric cells of 168 atoms, with no surface and no hydrogen of their own. A learned potential cooled each from a melt, at 10 K/ps from 1,900 to 700 K, at no pressure. r²SCAN relaxed the cells to zero pressure, though a cube keeps a shear stress of about 1 GPa, and aged them: it put a vacancy (neutral, and +2) or a proton at each O, or a hydride beside each metal atom, relaxed, undid that and relaxed again, and kept any form that was over 0.04 eV lower with no O–O or metal–metal bond. A wider search can still find lower ones. A sputtered or ALD film isn't made so, and its structure may differ.", "known_errors": "An initial-state shift can have the wrong sign beside a defect: in our first 450 or so defects, r²SCAN's hole added 0.4 to 1.0 eV at a hydroxyl, and took 0.3 to 1.0 eV from a metal with trapped electrons, 0.2 ± 0.1 from a hydride's metal and 0.1 ± 0.2 from an O beside a vacancy. Beside a charged defect that was alone, with no free carriers, the shifts would be roughly 0.2 eV higher for each positive charge and lower for each negative one, which can be 100% of them, and that isn't added. The few drawn atoms leave the zero of the shifts with a hole unsure by about 0.04 eV, or 8% of a shift of 0.5 eV. In five defects' cells, a cutoff of 600 eV or four k-points moved r²SCAN's shifts by at most 0.01 eV, or 2% of their mean size. Between gases, such shifts were within about 5% of those of PySCF with all electrons, though each metal had only two or three gases. No larger cell was tried, and no second code has repeated a film.", "lab_check": "Against hydroxyls' measured O 1s shifts in eight crystalline hydroxides and oxyhydroxides, r²SCAN's were 14% (0.16 eV) off on average, mostly too small, which passes our bar of 25%. LAK's and HSE06's were 12% off. In amorphous InGaZnO₄, ZnGa₂O₄ and ZnAl₂O₄, seven separations of O 1s from a metal's line, less the same in that metal's own oxide, were 92% (0.23 eV) off in r²SCAN, which misses that bar, though the sources themselves scatter by 0.1 to 0.3 eV. The shifts of metal–metal bonds in GaSe and InSe had the right sign and were 33% too small, but are too few for a test. No shift at a vacancy or a hydride was checked.", "series": "XPS shifts: added H atoms in amorphous InGaZnO₄", "cell": {"name": "cell 1, site 81", "atoms_with_no_defect": "In24 Ga24 Zn24 O96", "side_Å": 12.93, "film's_density_g/cm³": 5.84}, "charge": "+1", "hydrogen_is": "a hydroxyl", "atoms_within_4_Å_of_the_defect_or_described_below,_by_their_numbers_in_this_cell,_xyz_in_Å": "H 168: 0.00 0.00 0.00; O 136: -0.67 0.70 -0.18; O 130: 1.61 -1.20 -0.08; Zn 67: -1.78 -0.44 -1.24; O 81: -1.20 -0.69 2.08; In 0: 0.99 -1.03 2.10; In 8: 0.72 2.46 0.38; Ga 44: -1.87 0.97 1.55; O 158: 1.68 1.02 1.78; In 7: 1.55 -0.03 -2.17; O 128: -0.33 -1.13 -2.40; O 77: 2.24 1.40 -0.88; O 117: -2.04 -2.32 -0.42; O 100: -0.94 2.54 1.75; Zn 68: 3.23 0.38 0.55; Ga 41: 2.00 -2.96 -0.50; Zn 61: -1.30 -3.27 1.13; O 102: 0.56 1.22 -3.52; O 148: -3.43 1.50 0.63; O 141: 0.31 -3.76 -0.51; O 145: 0.08 3.55 -1.38; O 156: 0.29 -3.08 2.36; In 2: -0.99 -3.13 -2.14", "about_this_form": ["A wider search in r²SCAN has since found a lower form at this site and charge."], "atoms": [{"line": "O 1s of atom 136", "is": "a hydroxyl's O", "neighbours_(and_how_many_O_each_metal_has)": "Zn at 1.91 Å (4 O), Ga at 2.13 Å (5 O), In at 2.31 Å (6 O); H at 0.979 Å", "from_the_defect_Å": 0.98, "in_the_perfect_film": "Zn at 1.84 Å (4 O), Ga at 1.91 Å (5 O), In at 2.15 Å (6 O)", "moved_from_there_Å": 0.24, "initial-state_shift_in_r²SCAN_eV": 1.25, "of_which_the_change_from_the_perfect_film_eV": 1.98, "shift_with_the_hole_eV": {"r²SCAN": 1.96, "LAK": 2.1, "HSE06": 1.98}}, {"line": "Zn 2p of atom 67", "is": "the most changed metal within 4 Å", "neighbours": "O at 1.88, 1.91, 1.98 and 2.06 Å; nearest metal In at 2.92 Å", "from_the_defect_Å": 2.21, "in_the_perfect_film": "O at 1.84, 1.95, 1.98 and 2.06 Å; nearest metal Ga at 2.93 Å", "moved_from_there_Å": 0.19, "initial-state_shift_in_r²SCAN_eV": 0.65, "of_which_the_change_from_the_perfect_film_eV": 0.59, "shift_with_the_hole_eV": {"r²SCAN": 0.53, "LAK": 0.51, "HSE06": 0.52}}], "other_atoms_within_4_Å": {"columns": "the atom (and its neighbours), its distance from the defect in Å, its initial-state shift in r²SCAN, and the change in that from the perfect film, in eV", "rows": ["O 130 (In2GaZn) 2.01 0.16 0.15", "O 81 (InGa2) 2.50 0.12 0.20", "In 0 (6 O) 2.54 0.07 0.04", "In 8 (6 O) 2.59 -0.17 0.42", "Ga 44 (5 O) 2.62 0.07 0.50", "O 158 (In3Zn) 2.65 -0.13 0.15", "In 7 (5 O) 2.67 0.30 0.23", "O 128 (In3Zn) 2.67 0.23 0.12", "O 77 (In2Zn2) 2.78 -0.26 0.20", "O 117 (In2Zn2) 3.12 0.12 0.04", "O 100 (In2Ga) 3.22 -0.19 0.40", "Zn 68 (5 O) 3.30 0.02 0.08", "Ga 41 (4 O) 3.60 0.02 0.07", "Zn 61 (5 O) 3.70 -0.12 0.04", "O 102 (In2Zn) 3.77 -0.41 0.10", "O 148 (Ga2Zn) 3.80 0.49 0.28", "O 141 (InGa2Zn) 3.80 0.19 0.05", "O 145 (In2Zn2) 3.81 -0.24 0.14", "O 156 (In2Zn2) 3.89 0.10 0.01", "In 2 (5 O) 3.92 -0.11 0.07"]}, "initial-state_shifts_in_r²SCAN_of_the_cell's_95_O_other_than_a_hydroxyl's": {"mean_change_from_the_perfect_film_of_the_12_within_4_Å_eV": 0.15, "greatest_eV": {"here": 0.94, "at_the_same_sites_in_the_perfect_film": 0.9}, "number_over_+0.8_eV": {"here": 2, "at_the_same_sites_in_the_perfect_film": 1}}, "rough_addition_to_the_shifts_beside_the_defect_if_it_were_alone,_with_no_background_or_free_carriers,_as_a_point_charge_in_the_film's_calculated_static_permittivity_eV": 0.2, "mean_seconds_for_one_hole_on_16_vCPUs,_with_the_last_two_starting_from_r²SCAN's_orbitals": {"the start in PBEsol": 337, "r²SCAN": 507, "LAK": 574, "HSE06": 3000}, "run_times": ["r²SCAN ground state, with core levels and field gradients, in VASP, 2 runs (168 to 169 atoms): 571 to 577 s each on 16 vCPUs (AMD EPYC, Intel Xeon).", "single points with a core hole in r²SCAN, then LAK, then HSE06, in VASP, 2 runs (169 atoms): 3,991 to 4,847 s each on 16 vCPUs (AMD EPYC).", "LAK ground state, with core levels and field gradients, in VASP (169 atoms): 769 s on 16 vCPUs (Intel Xeon).", "HSE06 ground state, with core levels and field gradients, in VASP (169 atoms): 3,502 s on 16 vCPUs (Intel Xeon)."]}